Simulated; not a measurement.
{"formula": "Ca2Rh3ZnAs4", "space_group": "P-4m2", "property": "relaxed structure and formation energy", "method": {"name": "r²SCAN", "program": "dft", "known_error": "On compounds other than oxides and halides in our tests, it missed measured formation enthalpies by 0.06 eV per atom and volumes by 1.6% on average. Its competing phases and elements may have used any of our builds. Put on one zero, their energies agreed within 0.13 meV per atom in nine of ten, but about one magnetic run in fifty ended in another state."}, "notes": ["A learned potential took the relaxation's first steps, and DFT finished it. No distortion of lower symmetry was looked for, except any that an order of spins or orbitals brings, so the crystal may be unstable against one.", "The hull is built from a list of measured and predicted phases of these elements, in the same method. Most of those were relaxed by a learned potential and then loosely by DFT, which in a few left the potential's cell as it was.", "In our tests the cohesive energies of 22 transition metals missed by 0.4 eV per atom on average, and a compound carries its elements' errors in proportion.", "The states at the Fermi level are averaged over about 0.1 eV.", "A label such as Rh1 counts that element's sites, in the structure's order.", "Our list of phases has no other structure of this formula, so none was compared."], "values": {"formation_energy_eV_per_atom": -0.745, "energy_above_hull_meV_per_atom": 128, "cohesive_energy_eV_per_atom": 4.09, "band_gap_eV": 0.0, "states_at_fermi_level_per_eV_per_atom": 0.51, "unenhanced_sommerfeld_coefficient_mJ_per_K2_per_mol_of_atoms": 1.19, "density_g_per_cm3": 6.83, "volume_Å3_per_atom": 18.32, "magnetic_order": "none", "dimensions_of_bonding": 3, "is_polar": false, "nearest_neighbours_Å": {"Rh–As": 2.44, "Zn–As": 2.56, "Ca–As": 3.23}, "neighbours": {"Ca": "8 As (4 at 3.23 and 4 at 3.25 Å)", "Rh1": "4 As at 2.56 Å and 4 Zn at 3.01 Å [RhAs₄ tetrahedron]", "Rh2": "5 As at 2.44 Å [distorted RhAs₅ square pyramid]", "Zn": "4 As at 2.56 Å and 4 Rh at 3.01 Å [ZnAs₄ tetrahedron]", "As1 and As2": "4 Rh at 2.44 Å and 4 Ca at 3.25 Å", "As3": "3 Rh (1 at 2.44 and 2 at 2.56 Å), 2 Zn at 2.56 Å and 4 Ca at 3.23 Å"}, "shortest_distances_of_other_pairs_Å": {"Ca–Rh": 3.27, "Ca–Zn": 3.35, "Rh–Rh": 3.83}, "lowest_mixture_of_other_formulas": [{"formula": "Ca5Rh19As12", "space_group": "P-62m", "share_of_atoms": 0.491, "formation_energy_eV_per_atom": -0.804, "structure_is_by_analogy": true}, {"formula": "Ca2ZnAs2", "space_group": "Cmc2_1", "share_of_atoms": 0.273, "formation_energy_eV_per_atom": -1.163, "structure_is_by_analogy": true}, {"formula": "RhAs2", "space_group": "P2_1/c", "share_of_atoms": 0.123, "formation_energy_eV_per_atom": -0.568, "structure_is_from": "the Materials Project"}, {"formula": "CaZn2As2", "space_group": "P-3m1", "share_of_atoms": 0.114, "formation_energy_eV_per_atom": -0.806, "structure_is_from": "the Materials Project"}], "energy_above_that_mixture_meV_per_atom": 128}, "structure": {"cell": {"a": 4.263, "c": 10.082}, "sites": [["Ca", "2g", 0, 0.5, 0.256], ["Rh", "1a", 0, 0, 0], ["Rh", "2g", 0, 0.5, 0.6175], ["Zn", "1b", 0.5, 0.5, 0], ["As", "1c", 0.5, 0.5, 0.5], ["As", "1d", 0, 0, 0.5], ["As", "2g", 0, 0.5, 0.8593]], "relaxed_in": "r²SCAN", "before_relaxation": {"source": "a calculated one from the Alexandria database", "space_group": "P-4m2", "cell": {"a": 4.249, "c": 10.39}, "sites": [["Ca", "2g", 0, 0.5, 0.2523], ["Rh", "1a", 0, 0, 0], ["Rh", "2g", 0, 0.5, 0.623], ["Zn", "1b", 0.5, 0.5, 0], ["As", "1c", 0.5, 0.5, 0.5], ["As", "1d", 0, 0, 0.5], ["As", "2g", 0, 0.5, 0.8582]]}}, "notes_on_the_results": {"notes": ["Through its 8 As, Ca shares faces with 4 Ca and 5 Rh, edges with 4 Ca, 2 Rh and 2 Zn, and corners with 4 Ca, 8 Rh and 4 Zn. Through its 4 As, Rh1 shares edges with 4 Ca and 4 Zn, and corners with 8 Ca and 8 Rh (Rh–As–Rh 113 to 124°). Through its 5 As, Rh2 shares faces with 5 Ca, edges with 4 Rh, and corners with 4 Ca, 6 Rh (Rh–As–Rh 122 to 124°) and 2 Zn. Through its 4 As, Zn shares edges with 4 Ca and 4 Rh, and corners with 8 Ca, 4 Rh and 4 Zn (Zn–As–Zn 113°).", "The formation energy is relative to fcc Ca, fcc Rh, hcp Zn and black As (not its usual form).", "No lower state came from starting with parallel or opposed spins."]}, "run_times": {"relaxation_and_ground_state": ["The learned potential PET-MAD, first guess at the structure, which DFT may not use (10 atoms): 11 s on 4 vCPUs (Intel Xeon).", "r²SCAN single point, 9 runs (10 atoms): from 11 s (200 k-points, light settings) to 40 s (486 k-points) on 4 vCPUs (Intel Xeon), summing to 3.1 min.", "r²SCAN single point, 3 runs (20 atoms, spin-polarised, light settings): from 17 s (100 k-points) to 33 s (128 k-points) on 16 vCPUs, summing to 67 s.", "r²SCAN relaxation (10 atoms, 196 k-points, 5 steps): 41 s on 4 vCPUs (Intel Xeon).", "r²SCAN single point with band energies (10 atoms, 256 k-points, bands at 126 k-points): 20 s on 16 vCPUs (AMD EPYC).", "Together these used 39 vCPU-minutes."]}}